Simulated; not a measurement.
{"formula": "SnP2S6", "space_group": "R3", "property": "Raman spectrum", "method": {"name": "harmonic modes at Γ, from force constants by displacements in r²SCAN+rVV10, and Born charges and Raman tensors by perturbation theory in r²SCAN, with Placzek's formula for a powder's areas at 532 nm and 300 K, off resonance", "program": "The DFT code, with our own scripts for the modes, their symmetries and their areas", "known_error": "In our tests on 40 insulators, half of 110 measured Raman lines were met within 1.4%, and nine in ten within 7%; the line of largest area was the one that is measured strongest in 8 of 10 crystals (whose spectra we took from memory), and no efficiency was set against a measured one."}, "notes": ["Strongest means of largest area. Widths aren't calculated, and a narrow line may stand taller.", "Only a few kinds of bond are examined in naming a mode's motion, so it may also stretch others.", "Stability away from Γ wasn't calculated.", "The values leave out spin–orbit coupling.", "The remaining notes are on the crystal's structure and ground state.", "The gap in r²SCAN+rVV10 is typically 20 to 30% too narrow, by our tests."], "caution": "Some of these results are doubtful; see the notes after them.", "values": {"lines_allowed_by_symmetry": 16, "strongest_line_cm-1": 262, "strongest_line_percent_of_area": 63, "strongest_line_efficiency_1e-9_per_cm_per_sr": 5300, "total_efficiency_1e-9_per_cm_per_sr": 8300, "lines": [{"frequency_cm-1": 97, "symmetry": "E", "area_percent_of_strongest": 2, "kinetic_energy_and_motion": "S 89%; turns P₂S₆ groups"}, {"frequency_cm-1": 110, "symmetry": "A", "area_percent_of_strongest": "<1", "kinetic_energy_and_motion": "S 60%, Sn 32%"}, {"frequency_cm-1": 131, "symmetry": "E", "area_percent_of_strongest": 2, "kinetic_energy_and_motion": "S 66%, Sn 33%"}, {"frequency_cm-1": 143, "symmetry": "A", "area_percent_of_strongest": 32, "kinetic_energy_and_motion": "S 99%; bends P₂S₆ groups"}, {"frequency_cm-1": 170, "symmetry": "E", "area_percent_of_strongest": 3, "kinetic_energy_and_motion": "S 58%, Sn 25%, P 17%"}, {"frequency_cm-1": 172, "symmetry": "A", "area_percent_of_strongest": "<1", "kinetic_energy_and_motion": "S 46%, P 34%, Sn 19%"}, {"frequency_cm-1": 210, "symmetry": "E", "area_percent_of_strongest": 4, "kinetic_energy_and_motion": "S 82%, P 18%; bends P₂S₆ groups"}, {"frequency_cm-1": 262, "symmetry": "A", "area_percent_of_strongest": 100, "kinetic_energy_and_motion": "S 94%; bends P₂S₆ groups"}, {"frequency_cm-1": 275, "symmetry": "E", "area_percent_of_strongest": 2, "kinetic_energy_and_motion": "S 87%; bends P₂S₆ groups"}, {"frequency_cm-1": 285, "symmetry": "E", "area_percent_of_strongest": 4, "kinetic_energy_and_motion": "S 88%; bends P₂S₆ groups"}, {"frequency_cm-1": 330, "symmetry": "A", "area_percent_of_strongest": "<1", "kinetic_energy_and_motion": "S 71%, Sn 16%; bends P₂S₆ groups"}, {"frequency_cm-1": 377, "symmetry": "A", "area_percent_of_strongest": 4, "kinetic_energy_and_motion": "S 80%, P 20%; stretches P–P"}, {"frequency_cm-1": 454, "symmetry": "A", "area_percent_of_strongest": "<1", "kinetic_energy_and_motion": "S 72%, P 27%; stretches P–S symmetrically"}, {"frequency_cm-1": 553, "symmetry": "A", "area_percent_of_strongest": 3, "kinetic_energy_and_motion": "P 74%, S 26%; stretches P–S symmetrically"}, {"frequency_cm-1": 562, "symmetry": "E", "area_percent_of_strongest": "<1", "kinetic_energy_and_motion": "P 60%, S 40%; stretches P–S antisymmetrically"}, {"frequency_cm-1": 565, "symmetry": "E", "area_percent_of_strongest": "<1", "kinetic_energy_and_motion": "P 61%, S 39%; stretches P–S antisymmetrically"}], "optical_modes_by_where_symmetry_allows_them": {"Raman and infrared": "8A + 8E"}, "mean_electronic_permittivity": 6.22}, "measured": ["Measured: electronic permittivity 4.551 (single crystal, along c, constant term A).", "Measured: electronic permittivity 6.645 (single crystal, in the basal plane, constant term A)."], "structure": {"cell": {"a": 6.017, "c": 19.484}, "sites": [["Sn", "3a", 0, 0, 0], ["P", "3a", 0, 0, 0.2757], ["P", "3a", 0, 0, 0.3896], ["S", "9b", 0.0122, 0.3393, 0.0845], ["S", "9b", 0.0132, 0.676, 0.9148]], "relaxed_in": "r²SCAN+rVV10", "starting_structure": "a calculated one from the Materials Project"}, "ground_state": {"method": "r²SCAN+rVV10", "program": "dft", "energy_above_hull_meV_per_atom": 0, "magnetic_order": "none"}, "notes_on_the_results": {"notes": ["In the vibration at 262 cm⁻¹, with the largest move of an atom taken as 0.1 Å, the first-order changes of length include +0.08 Å for P–P (2.22 Å long) and +0.09 Å for Sn–S (2.59 Å long).", "For the three strongest lines, the sites with at least 15% of the kinetic energy are: S1 (49%) and S2 (46%) in the A line at 262 cm⁻¹; S1 (53%) and S2 (47%) in the A line at 143 cm⁻¹; S1 (40%) and S2 (40%) in the A line at 377 cm⁻¹. An element's sites are numbered in the structure's order.", "With a least direct gap of only 1.73 eV in r²SCAN+rVV10, the Raman strengths are rough, and in our test a gap of 1.2 eV gave ZnO the wrong strongest line. They grow fast as a gap narrows, so any error in the gap shows in them, and a laser of 2.33 eV that is near the real gap, or above it, gives other strengths, by resonance.", "Polar modes are given at their transverse frequencies, with only the Raman area that is scattered within about 15 cm⁻¹ of those. Their longitudinal and oblique waves scatter at other frequencies, up to 597 cm⁻¹, and are left out of the lines, the total and the shares."]}, "run_times": {"this_property": ["r²SCAN+rVV10 finite-difference Γ-point phonons with their ground state (9 atoms, 81 k-points): 42 s on 16 vCPUs (AMD EPYC).", "r²SCAN DFPT permittivity and Born charges with their ground state (9 atoms, 81 k-points, further k-points of its own for the field's response): 18 s on 4 vCPUs (AMD EPYC 9R45).", "r²SCAN DFPT Raman tensors and χ⁽²⁾ with their ground state (9 atoms, 4×4×4 k-mesh, 5×5×5 k-mesh for the density and further k-points of its own for the field's response): 78 s on 16 vCPUs (AMD EPYC).", "Together these used 33 vCPU-minutes."]}}